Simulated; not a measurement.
{"formula": "Ba2Mn3(SeO3)6", "space_group": "P2_1/c", "property": "magnetic ordering temperature, exchange couplings and magnons", "method": {"name": "r²SCAN+U (U = 1.7 eV on Mn) fit to collinear orders' energies, with a classical Monte Carlo", "program": "The DFT code and UppASD 6.0.2", "known_error": "On oxides and fluorides with a U it was mostly too low, and came within a quarter of the measured ordering temperature for 7 of 9 in our first test but only 1 of 11 in a second, where it gave 0.1 to 2 times the measured one, and it was far too high for a ferromagnetic iodide."}, "notes": ["These values belong to the calculated collinear order, which may well not be the real one, and another order would have others.", "The couplings are from the energies of collinear orders, with the relaxed crystal held. 21 runs were made, in cells of up to 116 atoms. The k-meshes have 6 to 12 points.", "The model leaves out anisotropy, which can hold a collinear order against a small gain.", "The Curie–Weiss temperature is much rougher than an ordering temperature, and can have the wrong sign where couplings compete.", "A coupling's neighbours are the number of such pairs that an atom of its first site has, on average.", "With a U the couplings and magnons may still be too strong. Classical spins order too low, which can hide that in the temperature.", "An element's sites are numbered as they come in the structure.", "The remaining notes are on the crystal's structure and ground state.", "In our tests on oxides of divalent Mn or Ni, the gap in r²SCAN with a U was mostly too narrow, by up to 1.8 eV.", "r²SCAN+U can choose the wrong magnetic order, or give one to a crystal that really has none."], "caution": "Some of these results are doubtful; see the notes after them.", "values": {"neel_temperature_K": null, "mean_field_temperature_K": null, "curie_weiss_temperature_K": -2.4, "model_keeps_the_order": false, "magnon_bandwidth_meV": null, "mean_spins_with_what_they_induce_μB": {"Mn1": 5.0, "Mn2": 4.0}, "chief_couplings": [{"pair": "Mn2–Mn2", "distance_Å": 5.49, "neighbours": 2, "spins": "opposed", "J_meV": -0.68}, {"pair": "Mn2–Mn2", "distance_Å": 5.49, "neighbours": 2, "spins": "parallel", "J_meV": 0.61}, {"pair": "Mn2–Mn2", "distance_Å": 7.81, "neighbours": 1, "spins": "parallel", "J_meV": -0.13}, {"pair": "Mn1–Mn1", "distance_Å": 5.49, "neighbours": 2, "spins": "opposed", "J_meV": -0.93}, {"pair": "Mn1–Mn2", "distance_Å": 5.99, "neighbours": 2, "spins": "opposed", "J_meV": -0.89}, {"pair": "Mn1–Mn2", "distance_Å": 5.99, "neighbours": 2, "spins": "opposed", "J_meV": -0.63}, {"pair": "Mn1–Mn2", "distance_Å": 6.13, "neighbours": 2, "spins": "parallel", "J_meV": 3.01}, {"pair": "Mn1–Mn2", "distance_Å": 6.13, "neighbours": 2, "spins": "parallel", "J_meV": -1.23}]}, "structure": {"cell": {"a": 5.49, "b": 9.097, "c": 17.79, "beta": 94.57}, "sites": [["Ba", "4e", 0.0195, 0.1648, 0.7965], ["Mn", "2a", 0, 0, 0], ["Mn", "4e", 0.4849, 0.5002, 0.8355], ["Se", "4e", 0.0089, 0.1405, 0.568], ["Se", "4e", 0.4963, 0.1481, 0.187], ["Se", "4e", 0.4999, 0.7042, 0.5466], ["O", "4e", 0.0908, 0.1823, 0.0793], ["O", "4e", 0.1382, 0.6078, 0.8533], ["O", "4e", 0.2378, 0.6375, 0.5769], ["O", "4e", 0.261, 0.5997, 0.2533], ["O", "4e", 0.2837, 0.0675, 0.2398], ["O", "4e", 0.2816, 0.0435, 0.5825], ["O", "4e", 0.2958, 0.0681, 0.9322], ["O", "4e", 0.3956, 0.1821, 0.3788], ["O", "4e", 0.4449, 0.1744, 0.7187]], "relaxed_in": "r²SCAN+U (U = 1.7 eV on Mn)", "starting_structure": "a measured one from the Crystallography Open Database"}, "ground_state": {"method": "r²SCAN+U", "program": "dft", "energy_above_hull_meV_per_atom": 0, "magnetic_order": "antiferromagnetic"}, "notes_on_the_results": {"notes": ["They are fitted to E = −Σ J e·e over pairs of unit vectors, so a positive J favours parallel spins. There are 14 couplings, out to 9.1 Å, which take in those of longer bonds. Of the couplings, 6 are too small to tell from none, and taken as none. The fit has no separate term for 2 bonds within that reach, the shortest at 8.04 Å, so their couplings are either missing or taken in by others. The fit misses the energies by 0.02 meV per spin, where those energies span 7.2 meV per spin.", "All of one atom's couplings add up to: Mn1 +8.47, Mn2 +5.76 meV. In such a sum each counts as positive where it favours this order. In the model, parallel spins lie 3.6 meV per spin above this order, with the structure held.", "Cooled in UppASD, the model ends in a spiral or canted state, 0.22 meV per spin below this order. That gain is 6.2% of the cooled state's energy. In that state the Mn1–Mn2 pairs at 5.99 Å that are opposed in this order have a mean cosine of −0.12, and the Mn1–Mn2 pairs at 6.13 Å that are parallel in this order have a mean cosine of +0.12.", "In a classical Monte Carlo (UppASD) the cooled state orders at 8.8 K, against 29 K in mean field. Since that state isn't the collinear order that was calculated, neither of its temperatures is given as a value. Many other orders have almost the same energy, and the order in which the simulated sample began may only be frozen in, so the Monte Carlo's figure is an upper bound.", "With the same couplings, quantum spins that all had one S would have mean-field and Curie–Weiss temperatures (S + 1)/S times as large as these classical ones. But the model's moments differ in size, and if the real spins do too, no such factor holds."]}, "run_times": {"this_property": ["r²SCAN+U single point, 21 runs (spin-polarised): from 18 s (58 atoms, 12 k-points) to 2.2 min (116 atoms, 8 k-points) on 16 vCPUs (AMD EPYC), summing to 20 min.", "UppASD, classical Heisenberg Monte Carlo temperature scan with the model's ground state (12 spins and 56 couplings per cell, supercells of some thousands of spins): 79 s on 16 vCPUs (AMD EPYC).", "Together these used 5.6 vCPU-hours."]}}